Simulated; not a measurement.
{"formula": "UFe2Ge2", "space_group": "I4/mmm", "property": "relaxed structure and formation energy", "method": {"name": "r²SCAN", "program": "dft", "known_error": "On compounds of Pa to Cm in our tests, with or without rVV10, it missed over 50 measured formation enthalpies by 0.07 to 0.08 eV per atom and 147 volumes by 2.2% on average."}, "notes": ["A learned potential took the relaxation's first steps, and DFT finished it. No distortion of lower symmetry was looked for, except any that an order of spins or orbitals brings, so the crystal may be unstable against one.", "The values with spin–orbit coupling rest on a further run, with no atom moved and the spins started along c. All the others leave it out. With Pa to Cm we haven't tested the coupling's effect on the formation energy, which can differ much between functionals.", "The hull is built from a list of measured and predicted phases of these elements, in the same method. Most of those were relaxed by a learned potential and then loosely by DFT, which in a few left the potential's cell as it was.", "In our tests the cohesive energies of 22 transition metals missed by 0.4 eV per atom on average, and a compound carries its elements' errors in proportion.", "In our tests the cohesive energies of Th to Cm missed by up to 1 eV per atom.", "The states at the Fermi level are averaged over about 0.1 eV.", "r²SCAN puts the magnetic metals Cr, Fe and Co too low in energy beside many of their compounds, so one that has been made can seem unstable, most of all where that element is among its competing phases. In our tests, the formation energies of CoSb, Co₂P, Zr₂Co, HfCo₂, FeGe, FeSi and Cr₃Si lay about 0.1 to 0.2 eV per atom above measured ones, but those of Pt's alloys with Cr or Fe (CrPt₃, FePt, FePt₃ and Fe₃Pt) lay about as far below.", "A partly filled 5f shell has several states in r²SCAN, and a calculation can end in one that is up to 0.1 eV per atom above the lowest, with another gap and another ranking of the magnetic orders. In our tests, r²SCAN's volumes for metals with moments on uranium ran from 4% too small to 7% too large.", "The moments on uranium are the spins alone, without the orbital moment, which opposes the spin and is usually as large or larger. The real moments on uranium, and their order, may be quite different, and in many such metals they vanish.", "Uranium has no stable isotope, so this crystal is radioactive.", "DFT can miss strong correlation in the 5f bands of uranium, so the real states at the Fermi level may be quite different.", "r²SCAN can give a metal moments that are too large, or that the real one lacks, and can choose the wrong order."], "caution": "Some of these results are doubtful; see the notes after them.", "structure": {"cell": {"a": 4.041, "c": 10.395}, "sites": [["U", "2a", 0, 0, 0], ["Fe", "4d", 0, 0.5, 0.25], ["Ge", "4e", 0, 0, 0.3816]], "relaxed_in": "r²SCAN", "before_relaxation": {"source": "a calculated one from the Materials Project", "left_out_as_compressed": true, "compared_with": "the relaxed cell, which is over 3% larger"}}, "values": {"formation_energy_eV_per_atom": -0.274, "energy_above_hull_meV_per_atom": 0, "cohesive_energy_eV_per_atom": 4.78, "band_gap_eV": 0.0, "states_at_fermi_level_per_eV_per_atom": 0.59, "unenhanced_sommerfeld_coefficient_mJ_per_K2_per_mol_of_atoms": 1.39, "density_g_per_cm3": 9.68, "volume_Å3_per_atom": 16.98, "magnetic_order": "ferrimagnetic", "kind_of_order_is_decided_in_this_method": true, "net_moment_μB_per_formula_unit": 2.48, "formation_energy_with_spin_orbit_eV_per_atom": -0.274, "band_gap_with_spin_orbit_eV": 0.0, "states_at_fermi_level_with_spin_orbit_per_eV_per_atom": 0.69, "dimensions_of_bonding": 3, "is_polar": false, "nearest_neighbours_Å": {"Fe–Ge": 2.44, "U–Ge": 3.11}, "neighbours": {"U": "8 Ge at 3.11 Å and 8 Fe at 3.29 Å", "Fe": "4 Ge at 2.44 Å, 4 Fe at 2.86 Å and 4 U at 3.29 Å", "Ge": "4 Fe at 2.44 Å, 1 Ge at 2.46 Å and 4 U at 3.11 Å"}, "lowest_mixture_of_other_formulas": [{"formula": "UGe2", "space_group": "Cmmm", "share_of_atoms": 0.436, "formation_energy_eV_per_atom": -0.398, "structure_is_from": "the Materials Project"}, {"formula": "Fe9Ge", "space_group": "C2/m", "share_of_atoms": 0.364, "formation_energy_eV_per_atom": -0.05, "structure_is_by_analogy": true}, {"formula": "U3Fe4Ge4", "space_group": "Immm", "share_of_atoms": 0.2, "formation_energy_eV_per_atom": -0.287, "structure_is_from": "the Materials Project"}], "energy_above_that_mixture_meV_per_atom": -25}, "measured": ["Measurements find no magnetic order (quoted by Süllow et al., arXiv:cond-mat/9611169, 1996).", "Measured: Sommerfeld coefficient 4.88 mJ/(K²·mol of atoms) (ThCr2Si2 type).", "Measured: band gap 0 eV (ThCr2Si2 type, a metal, no gap)."], "notes_on_the_results": {"notes": ["The formation energy is relative to α-U, ferromagnetic bcc Fe and diamond Ge.", "Learned potentials relaxed some other structures of this formula and put them higher, and DFT didn't calculate them, so one may still be lower."]}, "run_times": {"relaxation_and_ground_state": ["r²SCAN single point, 16 runs: from 12 s (5 atoms, 512 k-points, light settings) to 87 s (10 atoms, 256 k-points, spin-polarised, light settings) on 4 vCPUs (AMD EPYC), summing to 11 min.", "r²SCAN single point, 5 runs (10 atoms, spin-polarised): from 20 s (256 k-points, light settings) to 59 s (560 k-points) on 16 vCPUs (AMD EPYC), summing to 2.6 min.", "r²SCAN relaxation, 6 runs (5 atoms, 512 k-points): from 17 s (2 steps) to 2.5 min (spin-polarised, 8 steps) on 4 vCPUs (AMD EPYC), summing to 9.2 min.", "r²SCAN relaxation, 5 runs (10 atoms, spin-polarised): from 3.5 min (240 k-points, 8 steps) to 8.7 min (240 k-points, 14 steps) on 16 vCPUs (AMD EPYC), summing to 27 min.", "r²SCAN single point with band energies (5 atoms, 1,125 k-points, bands at 284 k-points, spin-polarised): 24 s on 16 vCPUs (AMD EPYC).", "r²SCAN single point with density of states (5 atoms, 243 k-points, 1,944-point k-mesh for the density of states, spin-polarised): 24 s on 4 vCPUs (AMD EPYC).", "r²SCAN+SOC single point with density of states (5 atoms, 243 k-points, 1,944-point k-mesh for the density of states): 48 s on 16 vCPUs (AMD EPYC).", "Together these used 9.5 vCPU-hours."]}}